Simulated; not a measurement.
{"formula": "Cr2S3", "space_group": "P-31c", "property": "orbital make-up of the electronic states", "method": {"name": "r²SCAN, with Löwdin's projections of the states", "program": "our DFT code", "known_error": "In our tests on 61 crystals, our DFT code and VASP agreed within 0.05 eV on a centre and 1 point on a share nine times in ten, but another choice of orbitals often changes a share by 10 to 60% of itself, and typically moves a centre by 0.1 eV, or by 0.3 for an early metal's d and 0.7 for a metal's p."}, "notes": ["Our DFT code projects the states on free atoms' orbitals, made orthogonal by Löwdin's method, and our own script averages over energy, so counts and shares are approximate.", "A shell's centre is the mean energy of the middle 80% of its filled states, over all its element's atoms, and its marks are the means around their 10% and 90% points. Its count includes its share of the bonds, so a formally empty shell has one too.", "Energies are from the valence-band top, and states are counted down to −17 eV. A shell may have gaps between its marks, so its centre is a mean and needn't be a level. Weight in a distant band can pull a mark far out, and the centre too.", "The shares of the highest filled and the lowest empty state are means over any states that are degenerate with them. Those within 0.3 eV can differ, since a flatter band nearby can outweigh that state.", "The rest of the states lies in shells that aren't named, such as most elements' outer s, or in no orbital, as between the atoms. Most metals' empty p shells aren't projected on, so their neighbours' counts and shares take in part of that weight.", "The remaining notes are on the crystal's structure and ground state.", "r²SCAN can choose the wrong magnetic order, or give one to a crystal that really has none."], "caution": "The crystal's structure or ground state is in some doubt; see the notes after the results.", "structure": {"cell": {"a": 5.953, "c": 11.267}, "sites": [["Cr", "2b", 0, 0, 0], ["Cr", "2c", "1/3", "2/3", 0.25], ["Cr", "4f", "1/3", "2/3", 0.5127], ["S", "12i", 0.0158, 0.343, 0.1193]], "relaxed_in": "r²SCAN", "starting_structure": "a calculated one from the Materials Project"}, "values": {"filled_shells": {"Cr 3d": {"electrons_per_atom": 4.7, "centre_eV": -2.24, "lower_mark_eV": -5.5, "upper_mark_eV": -0.6}, "S 3p": {"electrons_per_atom": 4.7, "centre_eV": -3.05, "lower_mark_eV": -5.1, "upper_mark_eV": -0.8}}, "shares_within_0.3_eV_of_the_valence_band_top_percent": {"S 3p": 64, "Cr 3d": 33, "the rest": 3}, "shares_within_0.3_eV_of_the_conduction_band_bottom_percent": {"Cr 3d": 70, "S 3p": 20, "the rest": 11}, "shares_of_the_highest_filled_state_percent": {"S 3p": 94, "Cr 3d": 4, "the rest": 1}, "shares_of_the_lowest_empty_state_percent": {"Cr 3d": 77, "S 3p": 11, "the rest": 12}, "other_spins_edge_below_the_valence_band_top_eV": 0.05, "other_spins_edge_above_the_conduction_band_bottom_eV": 0.5, "top_and_bottom_have_opposite_spins": false}, "ground_state": {"method": "r²SCAN", "program": "our DFT code", "energy_above_hull_meV_per_atom": 0, "magnetic_order": "ferrimagnetic", "kind_of_order_is_decided_in_this_method": false}, "notes_on_the_results": {"notes": ["The remaining notes are on the crystal's structure and ground state.", "The magnetic order is undecided, since the lowest states are too close to rank with confidence.", "In its magnetic order, a distortion shifts atoms by up to 0.04 Å, which is averaged out in the structure that is given.", "Without a U, the gap in r²SCAN of a compound with moments on an open d shell can be several times too narrow."]}, "run_times": {"this_property": ["Our DFT code, r²SCAN single point with density of states (20 atoms, 108 k-points, 605-point k-mesh for the density of states, spin-polarised): 58 s on 16 vCPUs (AMD EPYC)."]}}